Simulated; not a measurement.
{"title": "First ligand exchange, on amorphous SiO₂ with 4.1 OH per nm²: SiCl₄ binds at O–H and loses Cl as HCl", "sort": "first ligand exchange", "process": "Steps of this sort occur in a precursor's half-cycle of atomic layer deposition. These molecules and this surface are one of many combinations that were calculated for comparison, and need not be a working process.", "equation": "O–H* + SiCl₄ → O–SiCl₃* + HCl", "notation": "A star marks what is bound to the surface.", "surface": "amorphous SiO₂ with 4.1 OH per nm²", "molecules": ["SiCl₄, silicon tetrachloride", "HCl, hydrogen chloride"], "series": [{"series": "on several surfaces: SiCl₄ binds at X–H and loses Cl as HCl", "what_changes": "the surface", "here": "amorphous SiO₂ with 4.1 OH per nm²"}, {"series": "on amorphous SiO₂ with 4.1 OH per nm²: MCl₄ binds at O–H and loses Cl as HCl", "what_changes": "the central atom M", "here": "Si"}, {"series": "on amorphous SiO₂ with 4.1 OH per nm²: SiL₄ binds at O–H and loses L as HL", "what_changes": "the ligand L", "here": "Cl"}, {"series": "on amorphous SiO₂ with 4.1 OH per nm²: a precursor of Si binds at O–H and loses Cl as HCl", "what_changes": "the rest of the precursor", "here": "SiCl₄"}, {"series": "on amorphous SiO₂ with 4.1 OH per nm²: SiCl₄ loses one Cl after another, the first as it arrives from the gas", "what_changes": "the number of ligands already lost", "here": 0}], "method": {"slab": "The slab was cut from a glass that the learned potential PET-MAD-S 1.6 quenched from the melt, and that r²SCAN+rVV10 relaxed to zero stress. Its lower part is held, and the cut bonds there are capped with H or OH. That potential chose which silanols to condense, and annealed the top, and r²SCAN+rVV10 then chose among several forms. This is one patch of 1.5 nm² of one glass, whose sites differ from each other and from other patches'. It has strained small rings, and hollows about 5 Å deep. For this record DFT relaxed all but the 34 held atoms of the slab's 101 (Si₂₉H₁₂O₆₀), in a periodic cell of 12.05 by 12.04 Å at 91° (1.45 nm²) that is 27.5 Å high.", "dft": "Plane-wave PAW DFT in our DFT code, with a cutoff of 540 eV (around which the plane waves fade out), the Γ point alone, Gaussian smearing of 0.01 eV and a dipole correction. Each gas is one molecule in a box, at the same cutoff. Structures were converged on r²SCAN+rVV10's own forces, to 0.03 eV/Å unless a doubt says otherwise, by our optimiser, in which a learned potential only chooses the next point. Each energy is then a single point with a search for lower electronic states, magnetic ones included. The values in HSE06-D3(BJ), rev-vdW-DF2, RPBE and ωB97M-V are such single points on r²SCAN+rVV10's structures, and not those methods' own minima or saddles. RPBE has no dispersion term, so can put a state that dispersion binds, as it does a large adsorbed molecule, far too high.", "search": "Paths were searched with the potential PET-MAD (PET-MAD-S 1.6, learned from r²SCAN without spin), with D3(BJ) added. From 14 choices of reacting atoms it relaxed 224 poses with the bonds half made, tried to climb from 35 of them to saddles, and drove the bonds from 20 other starts, and found 41 paths, repeats included. The choices were of these sorts: at an OH bonded to one Si, with that group's own hydrogen; at an OH bonded to one Si, whose proton is passed on by an OH bonded to one Si. A second learned potential made 189 further searches for saddles and relaxed 200 poses of the adsorbed gas. 10 of the lowest paths were then tried in DFT. The record gives one that runs downhill from the gas if there is one, and otherwise the lowest, preferring those without side reactions. Each saddle has a negative curvature in DFT, and was followed down on both sides. A lower path, or another reaction altogether, may exist. Any barrier between the gas and the path's start wasn't searched for in DFT.", "clusters": "A value “on a cluster” is the slab's in ωB97M-V, plus the named method's less ωB97M-V's on H4Cl4OSi2, which is cut from each structure around the reacting atoms, with H on its 3 cut bonds. A gas is its own cluster. Those runs are our DFT code's, all-electron and scalar-relativistic, with the functionals in x2c-TZVPPall with added diffuse functions, and with no counterpoise correction. CCSD(T) is on restricted Hartree–Fock orbitals, with a frozen core and frozen natural orbitals, in x2c-TZVPPall, and MP2 adds the step to x2c-QZVPPall with diffuse functions, without extrapolating. Whatever the cluster leaves out, such as most of a molecule's binding by dispersion, stays the hybrid's. As a test of the cut, the change from r²SCAN+rVV10 to ωB97M-V in the barrier differs by 0.05 eV between cluster and slab, or 5% of that value.", "zero_point_terms": "They are harmonic, from the vibrations of 8 atoms at and around the reacting bonds, with all the others held. Each is for r²SCAN+rVV10's own states, and needn't suit a method whose value is between others.", "warnings": "The optimiser's points go through the program's interface for dynamics, which can warn of a trajectory's energy whenever the search jumps to an unrelated structure. A real change of electronic state at a given structure shows against its single point, and is then listed as a doubt."}, "known_errors": ["This sort of step missed our check against measurements. Against 4 measured apparent activation energies, of silanes with silica's OH and of water with Al–CH₃, with zero-point terms added, r²SCAN+rVV10 was off by 0.27 eV on average (31% of their mean size), and too low in 2. On the same structures the error was 0.26 eV (30%) in HSE06-D3(BJ), 0.28 eV (33%) in rev-vdW-DF2, 0.48 eV (56%) in RPBE. Of 5 differences over 0.3 eV between those cases, r²SCAN+rVV10 had the right sign in 3, and was off by 0.45 eV (55%) on average. One reference was measured in supercritical CO₂, and one is our slope through two measured rates. No barrier of a metal precursor, or on a nitride, was checked. As a rough test of energies, one molecule's ligand exchanges in r²SCAN+rVV10 released this share of a whole cycle's measured heat, which includes the film's condensation: 72% for Al₂O₃.", "In 97 random steps of this kind, searched with one potential, a second search with twice the tries found a path more than 0.1 eV lower, or one with no barrier, in 16, where barriers averaged 0.9 eV. Three slower ones hadn't ended, and neither search can find a mechanism that wasn't among its routes.", "On our structures, mostly of non-metals, VASP's single points repeated 133 of r²SCAN+rVV10's barriers to 0.008 eV on average (1% of their mean size), and 159 reaction energies to 0.012 eV (1%). A finer k-mesh moved such values by under 0.01 eV on average (under 1%), and by 0.17 eV at most.", "Energies are electronic ones, extrapolated to no smearing, with no zero-point, thermal or entropy terms and no spin–orbit coupling. They hold for this slab and coverage, and the slab's size wasn't varied for this case."], "reacting_bonds": {"site_and_mechanism": "at an OH bonded to one Si, with that group's own hydrogen", "bonds_to_form": ["H101–Cl103", "Si102–O100"], "bonds_to_break": ["O100–H101", "Si102–Cl103"]}, "outcome": "Two saddles were found on the path.", "values": [{"quantity": "barrier", "definition": "The energy of saddle 2 less that of the adsorbed complex. It's the path's largest rise from a minimum to a later saddle. The path itself starts 0.10 eV above the latter, and no barrier between those two was calculated.", "eV": {"r²SCAN+rVV10": 1.02, "CCSD(T) on a cluster": 1.17, "HSE06-D3(BJ)": 1.18, "rev-vdW-DF2": 1.07, "RPBE": 1.36, "ωB97M-V": 1.08}, "agreement": "The slab's 4 methods with dispersion span 0.16 eV, or 16% of r²SCAN+rVV10's value.", "zero_point_term_to_add_eV": {"r²SCAN+rVV10": -0.01}}, {"quantity": "saddle's energy from the gas", "definition": "The energy of saddle 2 less that of the reactants apart. It's negative where the saddle lies below the gas's level.", "eV": {"r²SCAN+rVV10": 0.41, "CCSD(T) on a cluster": 0.52, "HSE06-D3(BJ)": 0.41, "rev-vdW-DF2": 0.51, "RPBE": 1.61, "ωB97M-V": 0.43}, "agreement": "The slab's 4 methods with dispersion agree on the sign, and span 0.10 eV, or 24% of r²SCAN+rVV10's value. RPBE, without dispersion, has the same sign as r²SCAN+rVV10.", "zero_point_term_to_add_eV": {"r²SCAN+rVV10": 0.0}}, {"quantity": "reverse barrier", "definition": "The energy of saddle 2 less that of the path's end. It's the largest such rise on the way back from the path's end.", "eV": {"r²SCAN+rVV10": 1.16, "CCSD(T) on a cluster": 1.29, "HSE06-D3(BJ)": 1.18, "rev-vdW-DF2": 1.11, "RPBE": 1.43, "ωB97M-V": 1.16}, "agreement": "The slab's 4 methods with dispersion span 0.07 eV, or 6% of r²SCAN+rVV10's value.", "zero_point_term_to_add_eV": {"r²SCAN+rVV10": 0.05}}, {"quantity": "largest rise", "definition": "Each method's own largest rise from one state to a later one, between the reactants and the products, among the states that it calculated. In r²SCAN+rVV10 it's from the adsorbed complex to saddle 2.", "eV": {"r²SCAN+rVV10": 1.02, "CCSD(T) on a cluster": 1.17, "HSE06-D3(BJ)": 1.18, "rev-vdW-DF2": 1.07, "RPBE": 1.61, "ωB97M-V": 1.08}, "agreement": "The slab's 4 methods with dispersion span 0.16 eV, or 16% of r²SCAN+rVV10's value.", "zero_point_term_to_add_eV": {"r²SCAN+rVV10": -0.01}}, {"quantity": "adsorption energy", "definition": "The energy of the adsorbed complex less that of the reactants apart. It's negative where the gas binds, before it reacts. Only places near the reacting sites were searched.", "eV": {"r²SCAN+rVV10": -0.6, "CCSD(T) on a cluster": -0.65, "HSE06-D3(BJ)": -0.77, "rev-vdW-DF2": -0.56, "RPBE": 0.26, "ωB97M-V": -0.65}, "agreement": "The slab's 4 methods with dispersion agree on the sign, and span 0.21 eV, or 35% of r²SCAN+rVV10's value. RPBE, without dispersion, has the opposite sign to r²SCAN+rVV10.", "zero_point_term_to_add_eV": {"r²SCAN+rVV10": 0.02}}, {"quantity": "reaction energy", "definition": "The energy of the products apart less that of the reactants apart. It's negative where the step releases energy. The surface after was relaxed from this path's end, and may not be in its lowest form.", "eV": {"r²SCAN+rVV10": -0.43, "CCSD(T) on a cluster": -0.54, "HSE06-D3(BJ)": -0.45, "rev-vdW-DF2": -0.34, "RPBE": 0.07, "ωB97M-V": -0.48}, "agreement": "The slab's 4 methods with dispersion agree on the sign, and span 0.14 eV, or 33% of r²SCAN+rVV10's value. RPBE, without dispersion, has the opposite sign to r²SCAN+rVV10.", "zero_point_term_to_add_eV": {"r²SCAN+rVV10": -0.1}}, {"quantity": "reaction energy to the lowest product found", "definition": "The same equation's energy, to the lowest product of a separate search over sites and conformers, which a learned potential proposed and DFT relaxed. No path to that product was calculated. This case's series take this value. Its route or site, before it relaxed: at an OH bonded to one Si, with that group's own hydrogen. In it O92 is bonded to Si102 and Si71; Si102 is bonded to O92, Cl103, Cl105 and Cl106.", "eV": {"r²SCAN+rVV10": -0.61, "HSE06-D3(BJ)": -0.71, "rev-vdW-DF2": -0.55, "RPBE": -0.02, "ωB97M-V": -0.66}, "agreement": "The slab's 4 methods with dispersion agree on the sign, and span 0.16 eV, or 26% of r²SCAN+rVV10's value."}, {"quantity": "reaction energy before anything leaves", "definition": "The energy of the path's end less that of the reactants apart.", "eV": {"r²SCAN+rVV10": -0.74, "CCSD(T) on a cluster": -0.77, "HSE06-D3(BJ)": -0.77, "rev-vdW-DF2": -0.6, "RPBE": 0.18, "ωB97M-V": -0.73}, "agreement": "The slab's 4 methods with dispersion agree on the sign, and span 0.17 eV, or 23% of r²SCAN+rVV10's value. RPBE, without dispersion, has the opposite sign to r²SCAN+rVV10.", "zero_point_term_to_add_eV": {"r²SCAN+rVV10": -0.04}}, {"quantity": "desorption energy of what leaves", "definition": "The energy of the products apart less that of the path's end. It includes the surface's relaxation afterwards, and no barrier to it was searched for.", "eV": {"r²SCAN+rVV10": 0.32, "CCSD(T) on a cluster": 0.23, "HSE06-D3(BJ)": 0.32, "rev-vdW-DF2": 0.27, "RPBE": -0.12, "ωB97M-V": 0.25}, "agreement": "The slab's 4 methods with dispersion agree on the sign, and span 0.07 eV, or 22% of r²SCAN+rVV10's value. RPBE, without dispersion, has the opposite sign to r²SCAN+rVV10.", "zero_point_term_to_add_eV": {"r²SCAN+rVV10": -0.06}}], "rate_constants": {"about": "log₁₀ of rates in s⁻¹ over one saddle at one site, by harmonic transition-state theory. Each takes its method's energies, and r²SCAN+rVV10's quantum vibrations of the atoms that the zero-point terms cover, with those under 50 cm⁻¹ raised to that. The spread is that of the methods with dispersion. It isn't the whole error, since tunnelling, other paths, anharmonic motion and the other atoms' entropy are left out. None is given where a barrier is too low for the theory, or from a molecule that the method binds by under 3kT. They haven't been checked against measurements, and aren't rates of growth or etching.", "tables": [{"of": "From the gas over saddle 2. It's for a free site and an ideal gas at 1 Torr, and holds while adsorbed molecules mostly desorb again. None is given where they would mostly fill the site.", "rates": [{"celsius": 100, "log10_per_second": {"r²SCAN+rVV10": -5.7, "CCSD(T) on a cluster": -7.1, "HSE06-D3(BJ)": -5.6, "rev-vdW-DF2": -7.0, "RPBE": -21.9, "ωB97M-V": -5.9}, "spread_in_decades": 1.5}, {"celsius": 200, "log10_per_second": {"r²SCAN+rVV10": -4.4, "CCSD(T) on a cluster": -5.5, "HSE06-D3(BJ)": -4.4, "rev-vdW-DF2": -5.5, "RPBE": -17.2, "ωB97M-V": -4.6}, "spread_in_decades": 1.1}, {"celsius": 300, "log10_per_second": {"r²SCAN+rVV10": -3.6, "CCSD(T) on a cluster": -4.5, "HSE06-D3(BJ)": -3.5, "rev-vdW-DF2": -4.4, "RPBE": -14.1, "ωB97M-V": -3.7}, "spread_in_decades": 1.0}, {"celsius": 400, "log10_per_second": {"r²SCAN+rVV10": -3.0, "CCSD(T) on a cluster": -3.7, "HSE06-D3(BJ)": -2.9, "rev-vdW-DF2": -3.7, "RPBE": -11.9, "ωB97M-V": -3.1}, "spread_in_decades": 0.8}]}, {"of": "From the adsorbed complex over saddle 2. The molecule can desorb instead, so this doesn't rank gases by how readily they react.", "rates": [{"celsius": 100, "log10_per_second": {"r²SCAN+rVV10": -2.0, "CCSD(T) on a cluster": -4.1, "HSE06-D3(BJ)": -4.3, "rev-vdW-DF2": -2.8, "RPBE": null, "ωB97M-V": -2.9}, "spread_in_decades": 2.3}, {"celsius": 200, "log10_per_second": {"r²SCAN+rVV10": 0.8, "CCSD(T) on a cluster": -0.8, "HSE06-D3(BJ)": -1.0, "rev-vdW-DF2": 0.2, "RPBE": null, "ωB97M-V": 0.1}, "spread_in_decades": 1.8}, {"celsius": 300, "log10_per_second": {"r²SCAN+rVV10": 2.6, "CCSD(T) on a cluster": 1.3, "HSE06-D3(BJ)": 1.1, "rev-vdW-DF2": 2.1, "RPBE": null, "ωB97M-V": 2.0}, "spread_in_decades": 1.5}, {"celsius": 400, "log10_per_second": {"r²SCAN+rVV10": 3.9, "CCSD(T) on a cluster": 2.7, "HSE06-D3(BJ)": 2.6, "rev-vdW-DF2": 3.4, "RPBE": null, "ωB97M-V": 3.4}, "spread_in_decades": 1.3}]}, {"of": "Backwards from the path's end over saddle 2. The molecule can desorb instead, so this doesn't rank gases by how readily they react.", "rates": [{"celsius": 100, "log10_per_second": {"r²SCAN+rVV10": -4.4, "CCSD(T) on a cluster": -6.1, "HSE06-D3(BJ)": -4.7, "rev-vdW-DF2": -3.8, "RPBE": null, "ωB97M-V": -4.4}, "spread_in_decades": 2.3}, {"celsius": 200, "log10_per_second": {"r²SCAN+rVV10": -1.0, "CCSD(T) on a cluster": -2.4, "HSE06-D3(BJ)": -1.2, "rev-vdW-DF2": -0.5, "RPBE": null, "ωB97M-V": -1.0}, "spread_in_decades": 1.9}, {"celsius": 300, "log10_per_second": {"r²SCAN+rVV10": 1.2, "CCSD(T) on a cluster": 0.1, "HSE06-D3(BJ)": 1.1, "rev-vdW-DF2": 1.6, "RPBE": null, "ωB97M-V": 1.2}, "spread_in_decades": 1.5}, {"celsius": 400, "log10_per_second": {"r²SCAN+rVV10": 2.8, "CCSD(T) on a cluster": null, "HSE06-D3(BJ)": 2.6, "rev-vdW-DF2": 3.1, "RPBE": null, "ωB97M-V": 2.8}}]}]}, "notes": ["The first path began above the adsorbed complex, and had its top at +0.51 eV from the reactants apart in r²SCAN+rVV10. So the potential also drove the step's bonds from that complex, and DFT tried the lowest of those paths. This record gives the second path. The first's last energy is -0.32 eV."], "states": {"about": "All of these are r²SCAN+rVV10's, unless a key names another method. An atom's number is its place in the cell, and a bonded neighbour is any atom within about 1.3 times the sum of the covalent radii, which at a saddle can be a mere contact. Energies count from the surface before the step, with any arriving gas far away. An imaginary wavenumber is from DFT's curvature along a direction that the optimiser's model gave, so its size is a lower limit. Stiff vibrations are the harmonic ones above 1300 cm⁻¹, of the atoms around the reacting bonds alone. A slab's gap and edges are those of the whole thin slab at its k-points, surface states and underside included, so they aren't the material's own. Where a molecule has no bound empty level, its LUMO is a state of its box. The dipole is the whole cell's, and is positive where its positive end is on top.", "in_order": [{"state": "the surface before the step", "is": "a minimum", "lengths_Å": {"O100–H101": 0.96}, "stiff_vibrations_per_cm": [3867], "bonded_neighbours_Å": {"O100": "H101 0.96, Si79 1.63", "H101": "O100 0.96"}, "bader_charges_e": {"O100": -1.44, "H101": 0.62}, "gap_eV": {"r²SCAN+rVV10": 6.22, "HSE06-D3(BJ)": 7.34}, "band_edges_from_the_vacuum_eV": {"r²SCAN+rVV10": {"highest_filled": -8.15, "lowest_empty": -1.93}, "HSE06-D3(BJ)": {"highest_filled": -9.09, "lowest_empty": -1.75}}, "dipole_e_Å": -0.49}, {"state": "the arriving gas", "is": "a molecule of SiCl₄", "lengths_Å": {"Si102–Cl103": 2.02}, "bonded_neighbours_Å": {"Si102": "Cl105 2.02, Cl104 2.02, Cl106 2.02, Cl103 2.02", "Cl103": "Si102 2.02"}, "bader_charges_e": {"Si102": 3.03, "Cl103": -0.76}, "homo_lumo_gap_eV": {"r²SCAN+rVV10": 7.08, "HSE06-D3(BJ)": 7.89}}, {"state": "the adsorbed complex", "is": "a minimum off the path, the lowest that was found with the gas whole, which may lie at another site", "energy_eV": -0.6, "lengths_Å": {"Si102–Cl103": 2.03, "Cl104–H101": 2.48, "Cl104–O92": 3.28}, "stiff_vibrations_per_cm": [3759], "bonded_neighbours_Å": {"O92": "H93 0.96, Si71 1.62", "H101": "O100 0.96", "Si102": "Cl106 2.01, Cl105 2.02, Cl103 2.03, Cl104 2.04", "Cl103": "Si102 2.03", "Cl104": "Si102 2.04"}, "bader_charges_e": {"O92": -1.44, "H101": 0.62, "Si102": 3.03, "Cl103": -0.76, "Cl104": -0.75, "sum over the atoms from the gas": 0.03}, "gap_eV": {"r²SCAN+rVV10": 6.19, "HSE06-D3(BJ)": 7.3}, "dipole_e_Å": -0.45}, {"state": "the path's start", "is": "a minimum", "energy_eV": -0.5, "lengths_Å": {"H101–Cl103": 3.88, "Si102–O100": 4.21, "O100–H101": 0.97, "Si102–Cl103": 2.02}}, {"state": "saddle 1", "is": "a saddle", "energy_eV": 0.36, "lengths_Å": {"H101–Cl103": 2.3, "Si102–O100": 1.9, "O100–H101": 1.01, "Si102–Cl103": 2.21}, "angles_deg": {"O100–H101–Cl103": 101, "Si102–Cl103–H101": 66, "H101–O100–Si102": 112, "Cl103–Si102–O100": 81}, "imaginary_wavenumber_per_cm": 44, "stiff_vibrations_per_cm": [1337, 2879], "bonded_neighbours_Å": {"O100": "H101 1.01, Si79 1.70, Si102 1.90", "H101": "O100 1.01", "Si102": "O100 1.90, Cl105 2.05, Cl106 2.08, Cl104 2.10, Cl103 2.21", "Cl103": "Si102 2.21"}, "bader_charges_e": {"O100": -1.55, "H101": 0.67, "Si102": 3.03, "Cl103": -0.75}, "gap_eV": {"r²SCAN+rVV10": 4.9, "HSE06-D3(BJ)": 5.78}, "dipole_e_Å": -0.8}, {"state": "intermediate 1", "is": "a minimum", "energy_eV": 0.29, "lengths_Å": {"H101–Cl103": 2.38, "Si102–O100": 1.8, "O100–H101": 1.04, "Si102–Cl103": 2.27}}, {"state": "saddle 2", "is": "a saddle", "energy_eV": 0.41, "lengths_Å": {"H101–Cl103": 2.19, "Si102–O100": 1.76, "O100–H101": 1.02, "Si102–Cl103": 2.8}, "angles_deg": {"O100–H101–Cl103": 122, "Si102–Cl103–H101": 54, "H101–O100–Si102": 111, "Cl103–Si102–O100": 74}, "imaginary_wavenumber_per_cm": 107, "stiff_vibrations_per_cm": [2795], "bonded_neighbours_Å": {"O100": "H101 1.02, Si79 1.74, Si102 1.76", "H101": "O100 1.02", "Si102": "O100 1.76, Cl106 2.01, Cl105 2.01, Cl104 2.05", "Cl103": "none"}, "bader_charges_e": {"O100": -1.58, "H101": 0.69, "Si102": 3.06, "Cl103": -0.73}, "gap_eV": {"r²SCAN+rVV10": 5.0, "HSE06-D3(BJ)": 5.86}, "dipole_e_Å": -0.82}, {"state": "the path's end", "is": "a minimum", "energy_eV": -0.74, "lengths_Å": {"H101–Cl103": 1.33, "Si102–O100": 1.62, "O100–H101": 2.85, "Si102–Cl103": 3.68}, "stiff_vibrations_per_cm": [2341], "bonded_neighbours_Å": {"O100": "Si102 1.62, Si79 1.63", "H101": "Cl103 1.33", "Si102": "O100 1.62, Cl106 2.02, Cl105 2.03, Cl104 2.03", "Cl103": "H101 1.33"}, "bader_charges_e": {"O100": -1.68, "H101": 0.42, "Si102": 3.13, "Cl103": -0.43}, "gap_eV": {"r²SCAN+rVV10": 6.29, "HSE06-D3(BJ)": 7.18}, "dipole_e_Å": -0.66}, {"state": "the surface after the step", "is": "a minimum", "lengths_Å": {"Si102–O100": 1.6}, "bonded_neighbours_Å": {"O100": "Si102 1.60, Si79 1.63", "Si102": "O100 1.60, Cl106 2.02, Cl104 2.02, Cl105 2.05"}, "bader_charges_e": {"O100": -1.67, "Si102": 3.13}, "gap_eV": {"r²SCAN+rVV10": 6.15, "HSE06-D3(BJ)": 7.29}, "band_edges_from_the_vacuum_eV": {"r²SCAN+rVV10": {"highest_filled": -7.95, "lowest_empty": -1.8}, "HSE06-D3(BJ)": {"highest_filled": -8.89, "lowest_empty": -1.61}}, "dipole_e_Å": -0.41}, {"state": "the leaving gas", "is": "a molecule of HCl", "lengths_Å": {"H101–Cl103": 1.28}, "stiff_vibrations_per_cm": [2970], "bonded_neighbours_Å": {"H101": "Cl103 1.28", "Cl103": "H101 1.28"}, "bader_charges_e": {"H101": 0.29, "Cl103": -0.29}, "homo_lumo_gap_eV": {"r²SCAN+rVV10": 7.77, "HSE06-D3(BJ)": 8.29}}]}, "structures": {"about": "Positions in Å of the reacting groups and the atoms that hold them, with the vacuum along +z. The slab is periodic in its plane, so two bonded atoms may be printed a cell apart. The minima and saddles are r²SCAN+rVV10's.", "the path's start": "Si79 11.21 6.56 14.86; O100 11.28 5.28 15.84; H101 10.40 4.90 15.99; Si102 14.90 3.36 16.83; Cl103 13.21 3.00 17.89; Cl104 14.90 5.25 16.14; Cl105 15.05 2.05 15.31; Cl106 16.50 3.10 18.08", "saddle 1": "Si79 11.23 6.68 14.86; O100 11.18 5.43 16.01; H101 10.24 5.06 16.02; Si102 12.40 4.29 16.94; Cl103 10.52 3.21 17.36; Cl104 13.79 5.87 16.79; Cl105 13.13 3.06 15.47; Cl106 13.09 3.75 18.83", "saddle 2": "Si79 11.22 6.69 14.85; O100 11.27 5.42 16.03; H101 10.39 4.92 16.13; Si102 12.54 4.63 16.97; Cl103 10.24 3.07 17.30; Cl104 14.10 5.90 16.60; Cl105 13.22 2.94 16.11; Cl106 12.30 4.81 18.96", "the path's end": "Si79 11.31 6.54 14.90; O100 11.70 5.31 15.89; H101 9.24 4.21 16.82; Si102 12.82 5.00 17.01; Cl103 9.61 3.35 17.76; Cl104 14.61 5.84 16.54; Cl105 13.14 2.99 17.09; Cl106 12.23 5.70 18.80"}, "run_times": ["search for the step's paths with the learned potential PET-MAD and D3(BJ) (106 atoms): 4,456 s on 16 vCPUs (AMD EPYC).", "first guesses at the step's saddles with the learned potential PET-MAD and D3(BJ) (106 atoms): 299 s on 16 vCPUs (Intel Xeon).", "searches for saddles and their ends with a learned potential, and not DFT, 3 runs (106 atoms): 41 to 221 s each on one shared H100.", "turning groups about their bonds, with no energies: 2 s on 4 vCPUs (Intel Xeon).", "relaxations with a learned potential, and not DFT, 2 runs (104 to 106 atoms): 26 to 39 s each on one shared H100.", "checks of the proposed structures with the learned potential PET-MAD and D3(BJ), 2 runs (106 atoms): 35 to 188 s each on 8 vCPUs (AMD EPYC, Intel Xeon).", "r²SCAN+rVV10 relaxation in our DFT code, with the learned potential PET-MAD choosing the steps, 12 runs (101 to 106 atoms): 30 to 143 s each on 16 vCPUs (AMD EPYC, Intel Xeon 6975P-C).", "r²SCAN+rVV10 single point in our DFT code, with a search for lower electronic states, 20 runs (101 to 106 atoms): 37 to 110 s each on 16 vCPUs (AMD EPYC, AMD EPYC 9755, Intel Xeon).", "r²SCAN+rVV10 relaxation of a molecule in our DFT code, with the learned potential PET-MAD choosing the steps, 3 runs (2 to 5 atoms): 9 to 17 s each on 8 vCPUs (AMD EPYC, AMD EPYC 9755).", "r²SCAN+rVV10 single point of a molecule in our DFT code, with a search for lower electronic states, 3 runs (2 to 5 atoms): 14 to 38 s each on 8 vCPUs (AMD EPYC, AMD EPYC 9755).", "r²SCAN+rVV10 search for saddles and their ends in our DFT code, with the learned potential PET-MAD choosing the steps, 2 runs (106 atoms): 1,078 to 2,035 s each on 16 vCPUs (AMD EPYC, AMD EPYC 9755).", "search for the lowest product with the learned potential PET-MAD and D3(BJ) (106 atoms): 729 s on 16 vCPUs (AMD EPYC).", "rev-vdW-DF2 single point in our DFT code, with a search for lower electronic states, 2 runs (101 to 104 atoms): 30 to 43 s each on 16 vCPUs (AMD EPYC).", "RPBE single point in our DFT code, with a search for lower electronic states, 2 runs (101 to 104 atoms): 18 to 22 s each on 16 vCPUs (AMD EPYC).", "HSE06-D3(BJ) single point in our DFT code, with a search for lower electronic states, 2 runs (101 to 104 atoms): 15 s each on one H200.", "ωB97M-V single point in our DFT code, with a search for lower electronic states, 2 runs (101 to 104 atoms): 24 to 30 s each on one H200.", "rev-vdW-DF2 single point of a molecule in our DFT code, with a search for lower electronic states, 3 runs (2 to 5 atoms): 16 to 17 s each on 8 vCPUs (AMD EPYC, AMD EPYC 9755).", "RPBE single point of a molecule in our DFT code, with a search for lower electronic states, 3 runs (2 to 5 atoms): 8 to 9 s each on 8 vCPUs (AMD EPYC, AMD EPYC 9755).", "HSE06-D3(BJ) single point of a molecule in our DFT code, with a search for lower electronic states, 3 runs (2 to 5 atoms): 13 to 19 s each on 8 vCPUs (AMD EPYC, AMD EPYC 9755).", "ωB97M-V single point of a molecule in our DFT code, with a search for lower electronic states, 3 runs (2 to 5 atoms): 35 to 65 s each on 8 vCPUs (AMD EPYC, AMD EPYC 9755).", "rev-vdW-DF2 single points on 4 structures in our DFT code, with a search for lower electronic states (106 atoms): 124 s on 16 vCPUs (AMD EPYC).", "RPBE single points on 4 structures in our DFT code, with a search for lower electronic states (106 atoms): 82 s on 16 vCPUs (AMD EPYC).", "HSE06-D3(BJ) single points on 4 structures in our DFT code, with a search for lower electronic states (106 atoms): 58 s on one H200.", "ωB97M-V single points on 4 structures in our DFT code, with a search for lower electronic states (106 atoms): 97 s on one H200.", "r²SCAN+rVV10 force constants by finite differences in our DFT code, 11 runs (101 to 106 atoms): 128 to 999 s each on 16 vCPUs (AMD EPYC, AMD EPYC 9755, Intel Xeon).", "r²SCAN+rVV10 force constants by finite differences in our DFT code, 3 runs (2 to 5 atoms): 31 to 69 s each on 8 vCPUs (AMD EPYC, AMD EPYC 9755).", "search for paths from the adsorbed complex with the learned potential PET-MAD and D3(BJ) (106 atoms): 1,217 s on 8 vCPUs (AMD EPYC).", "r²SCAN+rVV10 search for a saddle in our DFT code, with the learned potential PET-MAD choosing the steps, 2 runs (106 atoms): 78 to 204 s each on 16 vCPUs (AMD EPYC, AMD EPYC 9755).", "rev-vdW-DF2 single points on 5 structures in our DFT code, with a search for lower electronic states (106 atoms): 278 s on 16 vCPUs (AMD EPYC 9755).", "RPBE single points on 5 structures in our DFT code, with a search for lower electronic states (106 atoms): 187 s on 16 vCPUs (AMD EPYC 9755).", "HSE06-D3(BJ) single points on 5 structures in our DFT code, with a search for lower electronic states (106 atoms): 61 s on one H100.", "ωB97M-V single points on 5 structures in our DFT code, with a search for lower electronic states (106 atoms): 119 s on one H100.", "single points of a molecule or a capped cluster in HSE06-D3(BJ), ωB97M-V, r²SCAN+rVV10, in a triple-zeta basis, in our DFT code, 8 runs (2 to 11 atoms): 3 to 11 s each on 8 vCPUs (AMD EPYC, AMD EPYC 9755).", "CCSD(T) of a molecule or a capped cluster in a triple-zeta basis, with MP2 in a quadruple-zeta one, in our DFT code, 3 runs (2 to 6 atoms): 3 to 14 s each on 8 vCPUs (AMD EPYC, AMD EPYC 9755).", "CCSD(T) of a molecule or a capped cluster in a triple-zeta basis, with MP2 in a quadruple-zeta one, in our DFT code, 5 runs (9 to 11 atoms): 30 to 50 s each on 16 vCPUs (AMD EPYC 9755)."]}